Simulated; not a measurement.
{"formula": "Sr3GeAs4", "space_group": "Pnma", "property": "band gap", "method": {"name": "HSE06, without phonons or spin–orbit coupling, but for the values that name the coupling", "program": "dft", "known_error": "In our tests on 150 semiconductors to which it gave 1 to 4 eV, HSE06 missed the measured gap by 0.3 eV on average, and was up to about 1 eV too narrow in ionic ones."}, "notes": ["HSE06's band edges were sought on its k-mesh, at points where the ground state's bands lie at or near their edges, and where its own levels pointed to a narrower gap. So a place that symmetry doesn't fix is usually taken from those bands, and is only rough.", "Coordinates of k are in the reciprocal axes of the conventional cell."], "values": {"band_gap_eV": 1.19, "gap_type": "indirect", "valence_top_at": "near k = (0.4, 0, 0)", "conduction_bottom_at": "Γ", "least_direct_gap_eV": 1.23, "least_direct_gap_at": "near k = (0.3, 0, 0)", "band_gap_with_spin_orbit_eV": 1.18}, "structure": {"cell": {"a": 8.367, "b": 10.626, "c": 9.781}, "sites": [["Sr", "4c", 0.1572, 0.25, 0.0889], ["Sr", "8d", 0.0402, 0.5516, 0.3124], ["Ge", "4c", 0.2675, 0.25, 0.5481], ["As", "4c", 0.0343, 0.25, 0.4007], ["As", "4c", 0.1989, 0.25, 0.7827], ["As", "8d", 0.1348, 0.5418, 0.9633]], "relaxed_in": "r²SCAN+rVV10", "starting_structure": "a calculated one from the Alexandria database"}, "ground_state": {"method": "r²SCAN+rVV10", "program": "dft", "energy_above_hull_meV_per_atom": 66, "band_gap_eV": 0.86, "magnetic_order": "none"}, "notes_on_the_results": {"notes": ["The gap with spin–orbit coupling is HSE06's, less the 0.01 eV that the coupling takes from the gap in r²SCAN on this structure."]}, "run_times": {"this_property": ["HSE06 single point with band energies (32 atoms, 12 k-points, bands at 9 k-points): 47 s on 32 vCPUs (Intel Xeon).", "r²SCAN single point (32 atoms, 3×3×3 k-mesh): 37 s on 4 vCPUs (Intel Xeon).", "r²SCAN single point (32 atoms, 54 k-points): 50 s on 16 vCPUs (Intel Xeon).", "r²SCAN single point with band energies, 2 runs (32 atoms, 36 k-points): 23 s (bands at 24 k-points) and 35 s (bands at 67 k-points) on 16 vCPUs (AMD EPYC).", "r²SCAN+SOC single point with band energies (32 atoms, 24 k-points, with a search for the band edges over many further k-points): 70 s on 16 vCPUs (Intel Xeon).", "Together these used 75 vCPU-minutes.", "Of these, the runs added for a study of the band edges with spin–orbit coupling (methods run: r²SCAN, r²SCAN+SOC) used 50 vCPU-minutes.", "A calculation may also rest on runs that weren't added for it."]}}